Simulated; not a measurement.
{"material": "amorphous SiO₂/largely crystalline HfO₂ with an oxide layer of Cs, at 3.6×10¹⁴ cations/cm²", "family": "thinner and thicker dipole layers between amorphous silica and largely crystalline hafnia", "design": {"dopant": "Cs", "codopant": null, "share": 50, "cations": 4}, "added_cations_1e14_per_cm2": {"Cs": 3.63}, "method": "Learned potentials made this structure. NEP89 quenched the two films, and PET-MAD relaxed them, and then, with every mass set to 25 u, melted the middle of the stack at 5000 K, held it at 3200 K for 4.5 ps, cooled it to 1400 K in 9 ps and then to 100 K, and relaxed it. r²SCAN at 500 eV (PAW, Γ point, dipole correction) then relaxed it for up to 12 steps, towards 0.12 eV/Å. Atoms tagged 0 stayed where the potentials put them, and those tagged 2 moved as one body. The undoped stacks' and crystalline oxides' values were calculated beforehand in the DFT code, with the same PAW files. A threshold shift is the vacuum step of a blank, which is the same stack with a layer of HfO₂, less this stack's. The blank's layer has as many cations as this one. What HSE06 adds to the blank is taken from a blank with eight. No cell was tested for whether bonds still join the silica to the hafnia.", "check_against_measurements": "At this dose the method failed its check. With La, Al and Y, mean shifts from the blank were 0.165 V off, where predicting no shift gives 0.166, though the three came out in the measured order. From the stack with no layer, which wasn't the check's zero, they were 0.05 V off. The measured values were interpolated or scaled from other doses, and the other elements and quantities are unchecked at this one. No measured shift was compared for Cs.", "limits": "There is no silicon channel, gate metal or fixed charge, and the layer was put at the interface by hand. The potentials have no explicit long-range electrostatics. PET-MAD's energies favour large dipoles more than r²SCAN's do, so it probably exaggerates differences between layers. The slab's free faces can set its gap. The melt's height is fixed by an assumed volume for each oxide, which the added thickness mostly repeats.", "note": "This is one small glass. Its step scatters from glass to glass by 0.6 to 1.2 V, depending on the layer, so only the mean of many is a prediction. A state's shares are as the DFT code divides it among the atoms, and another division would give other shares.", "zero_of_the_shifts": "The blank only adds HfO₂ to HfO₂, which should shift nothing, yet its vacuum step lies 0.21 ± 0.05 V from that of the stack with no layer, for an unknown cause. So the zero of these shifts is unsure by about that much, and those from the blank were mostly more negative than the measured ones.", "threshold_shift_of_all_cells_V": {"mean": -1.535, "standard_error": 0.116, "cells": 126, "mean_from_the_stack_with_no_layer": -1.317}, "r2SCAN": {"vacuum_step_hafnia_less_silica_eV": 0.619, "slab_gap_eV": 3.082, "highest_filled_state_shares": {"Si": 0.0, "O": 0.92, "Hf": 0.07, "Cs": 0.01}, "lowest_empty_state_shares": {"Si": 0.22, "O": 0.66, "Hf": 0.03, "Cs": 0.1}, "threshold_shift_V": -1.285, "largest_force_left_eV_per_angstrom": 0.413, "dopants": {"Cs": {"effective_coordination_number": 3.72, "oxygen_bond_angstrom": 3.024, "share_of_its_oxygens_on_Si": 0.31, "share_of_its_oxygens_on_Hf": 0.69}}, "Si_O_Si_bridges": 47, "oxygens_on_one_Si": 2, "O_O_bonds": 0}, "structure_from_the_learned_potentials": {"cell_angstrom": [10.5, 10.5, 29.0], "elements": "Si O Si O O O O O O Si O O Si O O O Si O O O Si O O O Si O O O O O Si O Si Si Si Si Si Si O O O O O Si Si O O O Si O O Si O Si Si O O Si O Si O O O O Si O O O O O Si O O O O Hf O O O O Hf O O Hf O Hf Hf O O O O O Hf O Hf O Hf O Hf Hf Hf O Hf O Hf O Hf O Hf O O Hf O O Hf O Hf O O O O O O Hf Hf Hf Hf O O O O Hf O O O O O O O O O Hf O O Cs O Cs O Cs Cs", "tags": "110101100111101110000000111110101111000111001001001010011001101110010001122221121222121211112112111212122211222112112211121112211222222211112212111111", "positions_angstrom": [[9.311, 3.768, 13.187], [8.313, 2.47, 12.927], [9.562, 9.841, 6.711], [8.484, 5.216, 12.905], [8.583, 8.67, 6.102], [10.3, 3.743, 11.882], [1.527, 1.678, 12.196], [3.155, 3.699, 8.266], [9.185, 4.072, 6.006], [5.126, 5.047, 10.813], [1.86, 0.062, 10.109], [0.64, 9.47, 12.039], [8.06, 8.025, 9.785], [2.905, 9.26, 7.998], [3.94, 8.774, 10.422], [5.864, 3.814, 10.04], [2.583, 9.155, 9.6], [1.441, 1.63, 7.701], [7.373, 2.01, 6.185], [2.531, 6.176, 7.716], [7.741, 3.559, 6.637], [5.068, 5.57, 7.995], [2.299, 7.861, 5.775], [6.284, 1.317, 8.457], [0.84, 0.447, 11.34], [1.416, 3.012, 10.026], [9.575, 8.616, 9.969], [4.819, 4.616, 12.346], [9.781, 0.919, 11.175], [8.574, 0.166, 7.727], [7.03, 9.055, 12.205], [7.752, 3.458, 8.292], [4.568, 7.749, 11.531], [6.8, 2.642, 9.333], [3.417, 5.339, 12.972], [8.323, 1.31, 11.799], [7.122, 0.737, 7.2], [2.515, 6.272, 6.098], [0.587, 4.054, 7.721], [3.433, 6.893, 12.313], [7.572, 0.049, 12.59], [3.657, 5.329, 10.132], [2.121, 0.061, 5.797], [1.067, 1.28, 6.132], [8.717, 6.579, 12.08], [4.037, 5.784, 5.621], [10.129, 0.573, 5.798], [1.548, 7.966, 10.043], [3.575, 5.255, 8.55], [0.416, 9.106, 7.222], [3.388, 5.445, 14.509], [7.108, 8.424, 6.801], [9.962, 3.626, 14.589], [5.492, 5.781, 6.435], [1.964, 9.177, 6.672], [7.106, 9.036, 10.601], [5.463, 8.728, 12.546], [1.657, 3.068, 8.438], [7.347, 8.009, 8.361], [1.301, 3.253, 11.621], [8.187, 6.565, 10.53], [6.373, 9.893, 6.642], [5.622, 6.622, 10.911], [2.292, 4.303, 12.31], [0.279, 8.218, 11.01], [0.985, 2.749, 5.423], [1.237, 5.369, 5.55], [7.466, 1.887, 10.58], [6.233, 7.219, 6.169], [6.572, 4.59, 6.109], [0.334, 4.105, 6.12], [10.308, 6.99, 11.968], [2.195, 1.545, 17.891], [2.352, 8.184, 21.756], [0.589, 3.25, 23.571], [4.101, 7.07, 22.043], [5.847, 5.663, 21.557], [0.576, 1.574, 19.921], [4.081, 1.51, 19.821], [7.605, 0.443, 23.508], [5.81, 0.206, 19.398], [4.097, 3.254, 23.57], [0.596, 0.441, 23.514], [4.095, 1.819, 22.045], [9.345, 4.024, 17.901], [0.601, 7.067, 22.05], [9.338, 5.435, 19.427], [7.593, 3.253, 23.567], [7.605, 4.297, 19.759], [2.153, 4.052, 17.805], [7.609, 9.561, 19.68], [4.109, 6.817, 19.889], [9.344, 4.403, 23.144], [5.858, 6.786, 17.902], [5.833, 5.372, 19.374], [2.34, 0.406, 21.559], [9.354, 0.186, 19.402], [2.335, 6.82, 17.957], [7.611, 2.838, 18.339], [2.343, 4.402, 23.145], [2.381, 0.227, 19.398], [5.845, 2.934, 21.749], [0.605, 8.117, 18.36], [4.094, 5.694, 23.511], [0.591, 1.816, 22.042], [4.107, 8.502, 23.571], [7.598, 8.106, 18.315], [0.573, 6.836, 19.906], [5.846, 4.404, 23.139], [7.601, 8.503, 23.569], [5.852, 8.187, 21.748], [4.093, 8.079, 18.311], [0.578, 4.312, 19.783], [9.344, 5.663, 21.564], [2.365, 5.373, 19.384], [5.959, 1.54, 17.931], [9.354, 9.655, 23.14], [9.355, 8.184, 21.756], [6.023, 4.025, 17.812], [4.156, 2.731, 15.966], [5.839, 9.231, 17.873], [0.606, 8.499, 23.577], [7.959, 7.851, 12.827], [4.086, 2.796, 17.805], [0.572, 2.881, 18.36], [7.596, 1.819, 22.038], [5.854, 9.652, 23.14], [7.611, 6.84, 19.883], [0.602, 9.566, 19.72], [5.848, 0.41, 21.557], [7.592, 5.695, 23.516], [7.601, 7.07, 22.044], [4.098, 0.443, 23.513], [2.342, 2.931, 21.759], [9.35, 0.409, 21.553], [2.337, 5.658, 21.561], [2.337, 9.263, 17.846], [9.364, 1.55, 17.905], [4.085, 9.509, 19.691], [9.355, 6.817, 17.922], [0.595, 5.692, 23.521], [2.352, 9.652, 23.145], [7.633, 1.562, 19.916], [9.343, 2.937, 21.751], [4.703, 1.668, 13.563], [4.096, 4.316, 19.438], [0.434, 0.842, 15.281], [9.376, 9.265, 17.835], [6.136, 5.189, 15.219], [0.814, 5.863, 15.488]]}, "structure_after_r2SCAN": {"cell_angstrom": [10.5, 10.5, 29.0], "elements": "Si O Si O O O O O O Si O O Si O O O Si O O O Si O O O Si O O O O O Si O Si Si Si Si Si Si O O O O O Si Si O O O Si O O Si O Si Si O O Si O Si O O O O Si O O O O O Si O O O O Hf O O O O Hf O O Hf O Hf Hf O O O O O Hf O Hf O Hf O Hf Hf Hf O Hf O Hf O Hf O Hf O O Hf O O Hf O Hf O O O O O O Hf Hf Hf Hf O O O O Hf O O O O O O O O O Hf O O Cs O Cs O Cs Cs", "tags": "110101100111101110000000111110101111000111001001001010011001101110010001122221121222121211112112111212122211222112112211121112211222222211112212111111", "positions_angstrom": [[9.327, 3.824, 13.227], [8.434, 2.425, 13.002], [9.562, 9.841, 6.711], [8.424, 5.183, 12.816], [8.583, 8.67, 6.102], [10.344, 3.728, 11.945], [1.535, 1.642, 12.187], [3.155, 3.699, 8.266], [9.185, 4.072, 6.006], [5.132, 5.029, 10.806], [1.863, 0.019, 10.111], [0.642, 9.417, 12.024], [8.054, 8.025, 9.785], [2.905, 9.26, 7.998], [3.918, 8.694, 10.441], [5.852, 3.806, 9.999], [2.579, 9.111, 9.61], [1.441, 1.63, 7.701], [7.373, 2.01, 6.185], [2.531, 6.176, 7.716], [7.741, 3.559, 6.637], [5.068, 5.57, 7.995], [2.299, 7.861, 5.775], [6.284, 1.317, 8.457], [0.846, 0.401, 11.354], [1.399, 3.007, 10.019], [9.57, 8.607, 9.953], [4.855, 4.568, 12.325], [9.794, 0.891, 11.171], [8.574, 0.166, 7.727], [7.031, 9.059, 12.196], [7.752, 3.458, 8.292], [4.571, 7.706, 11.578], [6.812, 2.636, 9.348], [3.465, 5.244, 13.003], [8.358, 1.314, 11.826], [7.122, 0.737, 7.2], [2.515, 6.272, 6.098], [0.587, 4.054, 7.721], [3.493, 6.832, 12.428], [7.598, 0.043, 12.583], [3.659, 5.339, 10.128], [2.121, 0.061, 5.797], [1.067, 1.28, 6.132], [8.696, 6.556, 12.039], [4.037, 5.784, 5.621], [10.129, 0.573, 5.798], [1.532, 7.918, 10.011], [3.575, 5.255, 8.55], [0.416, 9.106, 7.222], [3.471, 5.151, 14.549], [7.108, 8.424, 6.801], [9.895, 3.884, 14.681], [5.492, 5.781, 6.435], [1.964, 9.177, 6.672], [7.095, 9.038, 10.591], [5.474, 8.71, 12.553], [1.657, 3.068, 8.438], [7.347, 8.009, 8.361], [1.324, 3.214, 11.629], [8.165, 6.555, 10.488], [6.373, 9.893, 6.642], [5.619, 6.602, 10.92], [2.338, 4.253, 12.288], [0.271, 8.18, 10.99], [0.985, 2.749, 5.423], [1.237, 5.369, 5.55], [7.517, 1.931, 10.603], [6.233, 7.219, 6.169], [6.572, 4.59, 6.109], [0.334, 4.105, 6.12], [10.289, 6.94, 11.919], [3.08, 2.174, 18.704], [3.18, 8.784, 22.516], [1.417, 3.851, 24.332], [4.928, 7.67, 22.803], [6.674, 6.264, 22.317], [1.394, 2.16, 20.673], [4.921, 2.12, 20.598], [8.433, 1.044, 24.268], [6.646, 0.831, 20.174], [4.924, 3.855, 24.33], [1.423, 1.042, 24.274], [4.922, 2.42, 22.805], [10.198, 4.645, 18.634], [1.428, 7.668, 22.81], [10.177, 6.042, 20.187], [8.42, 3.854, 24.327], [8.449, 4.907, 20.523], [2.944, 4.681, 18.57], [8.438, 10.153, 20.452], [4.918, 7.423, 20.642], [10.171, 5.003, 23.905], [6.663, 7.433, 18.652], [6.66, 6.006, 20.121], [3.167, 1.007, 22.32], [10.17, 0.792, 20.173], [3.152, 7.432, 18.668], [8.43, 3.492, 19.123], [3.17, 5.002, 23.905], [3.208, 0.824, 20.179], [6.672, 3.535, 22.51], [1.438, 8.722, 19.101], [4.921, 6.294, 24.271], [1.418, 2.417, 22.803], [4.935, 9.103, 24.331], [8.41, 8.72, 19.084], [1.415, 7.438, 20.643], [6.674, 5.004, 23.899], [8.428, 9.103, 24.329], [6.679, 8.787, 22.508], [4.916, 8.72, 19.1], [1.4, 4.906, 20.554], [10.172, 6.263, 22.324], [3.174, 6.002, 20.13], [6.783, 2.19, 18.72], [10.182, 10.256, 23.9], [10.182, 8.785, 22.516], [6.884, 4.702, 18.554], [5.007, 3.504, 16.806], [6.669, 9.883, 18.634], [1.433, 9.1, 24.337], [7.965, 7.844, 12.789], [4.908, 3.414, 18.653], [1.423, 3.466, 19.137], [8.424, 2.419, 22.799], [6.681, 10.252, 23.9], [8.436, 7.435, 20.624], [1.406, 10.164, 20.456], [6.676, 1.011, 22.317], [8.42, 6.296, 24.277], [8.428, 7.67, 22.804], [4.925, 1.044, 24.273], [3.17, 3.531, 22.52], [10.177, 1.01, 22.313], [3.165, 6.259, 22.321], [3.182, 9.882, 18.638], [10.176, 2.166, 18.656], [4.928, 10.126, 20.486], [10.197, 7.433, 18.671], [1.422, 6.292, 24.282], [3.18, 10.253, 23.905], [8.462, 2.168, 20.666], [10.171, 3.538, 22.511], [4.448, 2.175, 14.46], [4.925, 4.942, 20.171], [-0.735, 1.142, 15.894], [10.166, 9.895, 18.552], [6.061, 5.839, 15.832], [1.137, 5.807, 16.112]]}, "run_times": ["melt and quench of 2 cells with the learned potential PET-MAD, 64 runs (150 atoms): 2,106 to 4,467 s each on 4 vCPUs (AMD EPYC, Intel Xeon).", "r²SCAN relaxation, 127 runs (150 atoms): 109 to 1,030 s each on 16 vCPUs (AMD EPYC, Intel Xeon).", "HSE06 single point, 4 runs (150 atoms): 405 to 669 s each on 16 vCPUs (AMD EPYC, Intel Xeon)."]}